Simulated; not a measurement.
{"formula": "La2Cu2O5", "space_group": "Pbam", "property": "shifts of the vibrations at Γ with pressure", "method": {"name": "harmonic modes at Γ, from force constants by displacements in r²SCAN, in cells with 2% less and more volume, with the shape and atoms relaxed, in the same magnetic order", "program": "The DFT code, with our own scripts for the modes and their slopes", "known_error": "We haven't tested a magnet's slopes against measurement, but in 14 insulators without moments, half of 62 measured slopes, all under 10 cm⁻¹ per GPa, were met within 0.4."}, "notes": ["A Grüneisen parameter is −d ln ν/d ln V, and a slope is that times the frequency over the bulk modulus, both at zero pressure and 0 K.", "In our tests, two codes' Grüneisen parameters differed by up to 0.15 for lines above 170 cm⁻¹, and mostly by up to 0.4 for those from 90 to 150, and none under 90 was compared. For a line near 90 cm⁻¹ that pressure softens fast, they were −5.9 and −4.4.", "Polar modes are taken at their transverse frequencies.", "Wavevectors q are in the reciprocal axes of the conventional cell.", "The remaining notes are on the crystal's structure and ground state.", "r²SCAN can choose the wrong magnetic order, or give one to a crystal that really has none."], "caution": "Some of these results are doubtful; see the notes after them.", "structure": {"cell": {"a": 5.473, "b": 10.503, "c": 3.883}, "sites": [["La", "4g", 0.193, 0.1382, 0], ["Cu", "4h", 0.2056, 0.3945, 0.5], ["O", "2b", 0, 0, 0.5], ["O", "4g", 0.2139, 0.3964, 0], ["O", "4h", 0.0766, 0.7113, 0.5]], "relaxed_in": "r²SCAN", "starting_structure": "a measured one from the Crystallography Open Database"}, "values": {"highest_mode_slope_cm-1_per_GPa": 6.7, "highest_mode_gruneisen_parameter": 1.54, "least_gruneisen_parameter_of_modes_from_50_cm-1": 0.46, "modes": [{"frequency_cm-1": 54, "symmetry": "Au", "allowed_in": "neither Raman nor infrared", "gruneisen_parameter": 3.4, "slope_cm-1_per_GPa": 1.4, "kinetic_energy_and_motion": "La 81%"}, {"frequency_cm-1": 64, "symmetry": "Ag", "allowed_in": "Raman", "gruneisen_parameter": 2.5, "slope_cm-1_per_GPa": 1.2, "kinetic_energy_and_motion": "La 86%"}, {"frequency_cm-1": 70, "symmetry": "B3g", "allowed_in": "Raman", "gruneisen_parameter": 3.6, "slope_cm-1_per_GPa": 1.9, "kinetic_energy_and_motion": "La 97%"}, {"frequency_cm-1": 81, "symmetry": "B2g", "allowed_in": "Raman", "gruneisen_parameter": 1.5, "slope_cm-1_per_GPa": 0.9, "kinetic_energy_and_motion": "La 88%"}, {"frequency_cm-1": 96, "symmetry": "B2u", "allowed_in": "infrared", "gruneisen_parameter": 3.1, "slope_cm-1_per_GPa": 2.2, "kinetic_energy_and_motion": "La 58%, Cu 31%"}, {"frequency_cm-1": 109, "symmetry": "B1g", "allowed_in": "Raman", "gruneisen_parameter": 2.5, "slope_cm-1_per_GPa": 2.0, "kinetic_energy_and_motion": "La 76%, Cu 23%"}, {"frequency_cm-1": 115, "symmetry": "B3u", "allowed_in": "infrared", "gruneisen_parameter": 3.1, "slope_cm-1_per_GPa": 2.6, "kinetic_energy_and_motion": "La 48%, Cu 32%, O 20%"}, {"frequency_cm-1": 128, "symmetry": "B3u", "allowed_in": "infrared", "gruneisen_parameter": 2.6, "slope_cm-1_per_GPa": 2.5, "kinetic_energy_and_motion": "La 75%, O 18%"}, {"frequency_cm-1": 134, "symmetry": "Ag", "allowed_in": "Raman", "gruneisen_parameter": 1.8, "slope_cm-1_per_GPa": 1.8, "kinetic_energy_and_motion": "La 73%, Cu 18%"}, {"frequency_cm-1": 136, "symmetry": "B2u", "allowed_in": "infrared", "gruneisen_parameter": 3.4, "slope_cm-1_per_GPa": 3.4, "kinetic_energy_and_motion": "La 40%, Cu 35%, O 25%"}, {"frequency_cm-1": 140, "symmetry": "B1g", "allowed_in": "Raman", "gruneisen_parameter": 1.6, "slope_cm-1_per_GPa": 1.7, "kinetic_energy_and_motion": "La 48%, Cu 43%"}, {"frequency_cm-1": 148, "symmetry": "B2u", "allowed_in": "infrared", "gruneisen_parameter": 2.7, "slope_cm-1_per_GPa": 3.0, "kinetic_energy_and_motion": "O 40%, Cu 33%, La 27%"}, {"frequency_cm-1": 151, "symmetry": "Ag", "allowed_in": "Raman", "gruneisen_parameter": 2.4, "slope_cm-1_per_GPa": 2.7, "kinetic_energy_and_motion": "Cu 70%, O 16%"}, {"frequency_cm-1": 152, "symmetry": "B1u", "allowed_in": "infrared", "gruneisen_parameter": 2.2, "slope_cm-1_per_GPa": 2.4, "kinetic_energy_and_motion": "La 42%, Cu 40%, O 18%"}, {"frequency_cm-1": 153, "symmetry": "Au", "allowed_in": "neither Raman nor infrared", "gruneisen_parameter": 1.6, "slope_cm-1_per_GPa": 1.8, "kinetic_energy_and_motion": "Cu 61%, O 23%, La 17%"}, {"frequency_cm-1": 164, "symmetry": "B3u", "allowed_in": "infrared", "gruneisen_parameter": 1.9, "slope_cm-1_per_GPa": 2.2, "kinetic_energy_and_motion": "Cu 79%, O 17%"}, {"frequency_cm-1": 166, "symmetry": "B2g", "allowed_in": "Raman", "gruneisen_parameter": 1.1, "slope_cm-1_per_GPa": 1.3, "kinetic_energy_and_motion": "Cu 68%, O 21%"}, {"frequency_cm-1": 170, "symmetry": "B1g", "allowed_in": "Raman", "gruneisen_parameter": 1.91, "slope_cm-1_per_GPa": 2.4, "kinetic_energy_and_motion": "La 63%, Cu 29%"}, {"frequency_cm-1": 184, "symmetry": "B3g", "allowed_in": "Raman", "gruneisen_parameter": 0.65, "slope_cm-1_per_GPa": 0.9, "kinetic_energy_and_motion": "Cu 83%, O 16%"}, {"frequency_cm-1": 194, "symmetry": "Ag", "allowed_in": "Raman", "gruneisen_parameter": 2.22, "slope_cm-1_per_GPa": 3.2, "kinetic_energy_and_motion": "O 46%, Cu 45%"}, {"frequency_cm-1": 194, "symmetry": "B3u", "allowed_in": "infrared", "gruneisen_parameter": 2.7, "slope_cm-1_per_GPa": 3.9, "kinetic_energy_and_motion": "O 85%"}, {"frequency_cm-1": 207, "symmetry": "B2u", "allowed_in": "infrared", "gruneisen_parameter": 2.29, "slope_cm-1_per_GPa": 3.5, "kinetic_energy_and_motion": "O 83%"}, {"frequency_cm-1": 211, "symmetry": "B1g", "allowed_in": "Raman", "gruneisen_parameter": 1.68, "slope_cm-1_per_GPa": 2.6, "kinetic_energy_and_motion": "Cu 64%, O 35%"}, {"frequency_cm-1": 225, "symmetry": "Ag", "allowed_in": "Raman", "gruneisen_parameter": 2.75, "slope_cm-1_per_GPa": 4.6, "kinetic_energy_and_motion": "O 90%"}, {"frequency_cm-1": 242, "symmetry": "B2u", "allowed_in": "infrared", "gruneisen_parameter": 1.29, "slope_cm-1_per_GPa": 2.3, "kinetic_energy_and_motion": "O 71%, Cu 29%"}, {"frequency_cm-1": 258, "symmetry": "B3u", "allowed_in": "infrared", "gruneisen_parameter": 0.72, "slope_cm-1_per_GPa": 1.4, "kinetic_energy_and_motion": "O 91%"}, {"frequency_cm-1": 292, "symmetry": "Ag", "allowed_in": "Raman", "gruneisen_parameter": 1.18, "slope_cm-1_per_GPa": 2.6, "kinetic_energy_and_motion": "O 88%"}, {"frequency_cm-1": 296, "symmetry": "B3u", "allowed_in": "infrared", "gruneisen_parameter": 0.92, "slope_cm-1_per_GPa": 2.0, "kinetic_energy_and_motion": "O 76%, Cu 23%"}, {"frequency_cm-1": 299, "symmetry": "B1g", "allowed_in": "Raman", "gruneisen_parameter": 1.8, "slope_cm-1_per_GPa": 4.0, "kinetic_energy_and_motion": "O 92%"}, {"frequency_cm-1": 310, "symmetry": "B1g", "allowed_in": "Raman", "gruneisen_parameter": 1.0, "slope_cm-1_per_GPa": 2.3, "kinetic_energy_and_motion": "O 81%, Cu 17%"}, {"frequency_cm-1": 312, "symmetry": "B2u", "allowed_in": "infrared", "gruneisen_parameter": 0.82, "slope_cm-1_per_GPa": 1.9, "kinetic_energy_and_motion": "O 70%, Cu 28%"}, {"frequency_cm-1": 318, "symmetry": "Au", "allowed_in": "neither Raman nor infrared", "gruneisen_parameter": 1.08, "slope_cm-1_per_GPa": 2.5, "kinetic_energy_and_motion": "O 82%, Cu 17%"}, {"frequency_cm-1": 324, "symmetry": "Ag", "allowed_in": "Raman", "gruneisen_parameter": 0.46, "slope_cm-1_per_GPa": 1.1, "kinetic_energy_and_motion": "O 69%, Cu 25%"}, {"frequency_cm-1": 325, "symmetry": "B1u", "allowed_in": "infrared", "gruneisen_parameter": 1.09, "slope_cm-1_per_GPa": 2.6, "kinetic_energy_and_motion": "O 85%"}, {"frequency_cm-1": 325, "symmetry": "B3g", "allowed_in": "Raman", "gruneisen_parameter": 1.22, "slope_cm-1_per_GPa": 2.9, "kinetic_energy_and_motion": "O 93%"}, {"frequency_cm-1": 334, "symmetry": "Au", "allowed_in": "neither Raman nor infrared", "gruneisen_parameter": 1.25, "slope_cm-1_per_GPa": 3.1, "kinetic_energy_and_motion": "O 98%"}, {"frequency_cm-1": 334, "symmetry": "B2g", "allowed_in": "Raman", "gruneisen_parameter": 1.34, "slope_cm-1_per_GPa": 3.3, "kinetic_energy_and_motion": "O 85%"}, {"frequency_cm-1": 335, "symmetry": "B1u", "allowed_in": "infrared", "gruneisen_parameter": 1.34, "slope_cm-1_per_GPa": 3.3, "kinetic_energy_and_motion": "O 92%"}, {"frequency_cm-1": 383, "symmetry": "B2u", "allowed_in": "infrared", "gruneisen_parameter": 1.6, "slope_cm-1_per_GPa": 4.5, "kinetic_energy_and_motion": "O 95%"}, {"frequency_cm-1": 389, "symmetry": "B3u", "allowed_in": "infrared", "gruneisen_parameter": 1.27, "slope_cm-1_per_GPa": 3.7, "kinetic_energy_and_motion": "O 94%"}, {"frequency_cm-1": 416, "symmetry": "B1g", "allowed_in": "Raman", "gruneisen_parameter": 1.15, "slope_cm-1_per_GPa": 3.5, "kinetic_energy_and_motion": "O 82%"}, {"frequency_cm-1": 468, "symmetry": "B3u", "allowed_in": "infrared", "gruneisen_parameter": 0.85, "slope_cm-1_per_GPa": 2.9, "kinetic_energy_and_motion": "O 95%; stretches Cu–O"}, {"frequency_cm-1": 492, "symmetry": "Ag", "allowed_in": "Raman", "gruneisen_parameter": 1.15, "slope_cm-1_per_GPa": 4.2, "kinetic_energy_and_motion": "O 82%, Cu 18%; stretches Cu–O"}, {"frequency_cm-1": 535, "symmetry": "B2u", "allowed_in": "infrared", "gruneisen_parameter": 1.14, "slope_cm-1_per_GPa": 4.5, "kinetic_energy_and_motion": "O 98%; stretches Cu–O"}, {"frequency_cm-1": 569, "symmetry": "B2u", "allowed_in": "infrared", "gruneisen_parameter": 1.27, "slope_cm-1_per_GPa": 5.3, "kinetic_energy_and_motion": "O 89%; stretches Cu–O"}, {"frequency_cm-1": 574, "symmetry": "B1g", "allowed_in": "Raman", "gruneisen_parameter": 1.19, "slope_cm-1_per_GPa": 5.1, "kinetic_energy_and_motion": "O 92%; stretches Cu–O"}, {"frequency_cm-1": 575, "symmetry": "B3u", "allowed_in": "infrared", "gruneisen_parameter": 1.21, "slope_cm-1_per_GPa": 5.1, "kinetic_energy_and_motion": "O 86%; stretches Cu–O"}, {"frequency_cm-1": 580, "symmetry": "B3g", "allowed_in": "Raman", "gruneisen_parameter": 1.6, "slope_cm-1_per_GPa": 6.8, "kinetic_energy_and_motion": "O 88%; stretches Cu–O"}, {"frequency_cm-1": 584, "symmetry": "B2g", "allowed_in": "Raman", "gruneisen_parameter": 1.57, "slope_cm-1_per_GPa": 6.8, "kinetic_energy_and_motion": "O 89%; stretches Cu–O"}, {"frequency_cm-1": 588, "symmetry": "Au", "allowed_in": "neither Raman nor infrared", "gruneisen_parameter": 1.56, "slope_cm-1_per_GPa": 6.8, "kinetic_energy_and_motion": "O 88%; stretches Cu–O"}, {"frequency_cm-1": 591, "symmetry": "B1u", "allowed_in": "infrared", "gruneisen_parameter": 1.54, "slope_cm-1_per_GPa": 6.7, "kinetic_energy_and_motion": "O 88%; stretches Cu–O"}], "bulk_modulus_GPa": 135, "percent_change_of_axes_for_1_percent_of_volume": {"a": 0.42, "b": 0.33, "c": 0.25}}, "ground_state": {"method": "r²SCAN", "program": "dft", "energy_above_hull_meV_per_atom": 13, "magnetic_order": "antiferromagnetic"}, "notes_on_the_results": {"notes": ["Its harmonic spectrum, by frozen waves, has a mode of 34i cm⁻¹ at q = (0, 0, 1/2), so the crystal may distort at 0 K, and all of this is for the undistorted structure.", "The remaining notes are on the crystal's structure and ground state.", "Without a U, the gap in r²SCAN of a compound with moments on an open d shell can be several times too narrow."]}, "run_times": {"this_property": ["r²SCAN relaxation in a fixed cell, 8 runs (36 atoms, 96 k-points, spin-polarised): from 29 s (1 step) to 86 s (5 steps) on 16 vCPUs (AMD EPYC), summing to 7.5 min.", "r²SCAN finite-difference Γ-point phonons with their ground state, 4 runs (36 atoms, spin-polarised): from 43 min (48 k-points) to 3.2 h (210 k-points) on 16 vCPUs (AMD EPYC), summing to 8.3 h.", "Together these used 135 vCPU-hours."]}}